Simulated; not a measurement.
{"formula": "Mn3Al5", "space_group": "I4/mmm", "property": "Bader charges", "method": {"name": "r²SCAN, with Bader's analysis of the density", "program": "our DFT code", "known_error": "In our tests on over 100 crystals, our DFT code's and VASP's mean charges of an element differed by 0.01 e in the median, and by about 0.3 e at most, in perchlorates, where our DFT code's match a calculation with all the electrons."}, "notes": ["Sites are numbered by element in the order of the structure's list, and are given only where an element's atoms differ by 0.05 e or more.", "A Bader charge is not an oxidation state: in a salt it's usually smaller, and in an alloy it also counts how the atoms share the space.", "Our own script averages the atoms' charges, and gives any maximum of the density on a bond between two like atoms of a non-metal or metalloid to those atoms.", "Electrons between the atoms, as in an electride, count as an atom's unless the density has a maximum there.", "The remaining notes are on the crystal's structure and ground state.", "A non-collinear magnetic order, of which none was calculated, may be lower.", "r²SCAN can give a metal moments that are too large, or that the real one lacks, and can choose the wrong order.", "r²SCAN's large moments on Mn made several metals' volumes over 5% too large in our tests."], "caution": "The crystal's structure or ground state is in some doubt; see the notes after the results.", "values": {"mean_charges_e": {"Mn": -0.58, "Al": 0.35}, "charges_of_unlike_sites_e": {"Al1": 0.04, "Al2": 0.42}, "mean_basin_volumes_Å3": {"Mn": 15.9, "Al": 13.0}}, "structure": {"cell": {"a": 3.879, "c": 14.979}, "sites": [["Mn", "2a", 0, 0, 0], ["Mn", "4e", 0, 0, 0.2495], ["Al", "2b", 0, 0, 0.5], ["Al", "8g", 0, 0.5, 0.1312]], "relaxed_in": "r²SCAN", "starting_structure": "a calculated one from the Alexandria database"}, "ground_state": {"method": "r²SCAN", "program": "our DFT code", "energy_above_hull_meV_per_atom": 0, "magnetic_order": "ferrimagnetic"}, "notes_on_the_results": {"notes": ["The remaining notes are on the crystal's structure and ground state.", "Against the structure on which the magnetic orders were first compared, the lowest one's relaxation strains the crystal by up to 2.1% and shifts atoms by up to 0.06 Å."]}, "run_times": {"this_property": ["Our DFT code, r²SCAN single point with Bader charges (8 atoms, 800 k-points, spin-polarised): 44 s on 4 vCPUs (AMD EPYC)."]}}